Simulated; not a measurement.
{"material": "amorphous SiO₂/largely crystalline HfO₂ with an oxide layer of 75% Y and 25% Ta", "family": "dipole layers between amorphous silica and largely crystalline hafnia", "design": {"dopant": "Y", "codopant": "Ta", "share": 25}, "added_cations_1e14_per_cm2": {"Ta": 1.81, "Y": 5.44}, "method": "Learned potentials made this structure. NEP89 quenched the two films, and PET-MAD relaxed them, and then, with every mass set to 25 u, melted the middle of the stack at 5000 K, held it at 3200 K for 4.5 ps, cooled it to 1400 K in 9 ps and then to 100 K, and relaxed it. r²SCAN at 500 eV (PAW, Γ point, dipole correction) then relaxed it for up to 12 steps, towards 0.12 eV/Å. Atoms tagged 0 stayed where the potentials put them, and those tagged 2 moved as one body. The undoped stacks' and crystalline oxides' values were calculated beforehand in the DFT code, with the same PAW files. A threshold shift is the vacuum step of a blank, which is the same stack with a layer of HfO₂, less this stack's.", "check_against_measurements": "This method missed its check: for six elements, differences between mean shifts were 0.32 V off, where 0.25 was allowed and predicting no change gives 0.44. That supports a large change's direction, and not its size. The other quantities are unchecked. Measured with Y alone, in other stacks: −0.14 V for 0.1 nm of its oxide, and −0.22 V for 0.7 nm (Zheng et al., IEEE Transactions on Electron Devices, 2022).", "limits": "There is no silicon channel, gate metal or fixed charge, and the layer was put at the interface by hand. The potentials have no explicit long-range electrostatics. PET-MAD's energies favour large dipoles more than r²SCAN's do, so it probably exaggerates differences between layers. The slab's free faces can set its gap. The melt's height is fixed by an assumed volume for each oxide, which the added thickness mostly repeats.", "note": "This is one small glass. Its step scatters from glass to glass by 0.6 to 1.2 V, depending on the layer, so only the mean of many is a prediction. A state's shares are as the DFT code divides it among the atoms, and another division would give other shares.", "zero_of_the_shifts": "The blank only adds HfO₂ to HfO₂, which should shift nothing, yet its vacuum step lies 0.26 ± 0.05 V from that of the stack with no layer, for an unknown cause. So the zero of these shifts is unsure by about that much, and those from the blank were mostly more negative than the measured ones. This layer's mean shift is negative from the blank and positive from the stack with no layer, so the calculation doesn't show which way it moves a threshold.", "threshold_shift_of_all_cells_V": {"mean": -0.205, "standard_error": 0.072, "cells": 128, "mean_from_the_stack_with_no_layer": 0.06}, "r2SCAN": {"vacuum_step_hafnia_less_silica_eV": -1.888, "slab_gap_eV": 3.377, "highest_filled_state_shares": {"Si": 0.04, "O": 0.95, "Hf": 0.0, "Ta": 0.0, "Y": 0.01}, "lowest_empty_state_shares": {"Si": 0.01, "O": 0.34, "Hf": 0.05, "Ta": 0.58, "Y": 0.03}, "threshold_shift_V": -0.024, "largest_force_left_eV_per_angstrom": 0.106, "dopants": {"Ta": {"effective_coordination_number": 5.69, "oxygen_bond_angstrom": 1.985, "share_of_its_oxygens_on_Si": 0.36, "share_of_its_oxygens_on_Hf": 0.45}, "Y": {"effective_coordination_number": 5.25, "oxygen_bond_angstrom": 2.248, "share_of_its_oxygens_on_Si": 0.63, "share_of_its_oxygens_on_Hf": 0.37}}, "Si_O_Si_bridges": 38, "oxygens_on_one_Si": 20, "O_O_bonds": 0}, "structure_from_the_learned_potentials": {"cell_angstrom": [10.5, 10.5, 29.0], "elements": "Si Si O O O O Si Si O Si Si Si O O Si O O O O O Si Si Si O Si Si O O Si Si O Si O O O O O Si Si O O O O O O O O O O O Si O Si O O O Si O O O Si O O O O O O O O Si Si O O O O O O O O Hf Hf O Hf Hf O O Hf O O Hf Hf O O O Hf O O O O O O O Hf O O Hf Hf Hf Hf O O Hf Hf O O O Hf Hf O O O O O O Hf O O Hf Hf O O O O Hf O O Hf O O O Hf O Hf O O O O O Ta Y O O Ta O O Y Y Y O O O Y O O O Y", "tags": "0101000101110111110101010110000011101111000110111011010110100001100110101222221122222221122112121212111111122221122122211121221212122111112211111111111111111111111111", "positions_angstrom": [[0.085, 1.847, 6.104], [1.024, 8.063, 9.026], [5.733, 1.923, 8.766], [1.928, 3.202, 11.839], [9.48, 2.924, 5.473], [9.494, 8.159, 6.044], [8.336, 3.964, 6.099], [7.221, 9.029, 16.238], [6.788, 7.422, 5.814], [2.745, 2.226, 10.85], [6.821, 1.319, 9.834], [1.072, 10.201, 11.256], [6.843, 3.628, 5.525], [4.337, 5.278, 14.147], [4.675, 5.545, 12.516], [4.046, 1.627, 11.614], [3.488, 6.377, 11.87], [9.971, 10.302, 11.558], [8.656, 5.58, 5.995], [5.459, 2.219, 13.674], [0.212, 9.227, 6.395], [9.41, 4.589, 11.004], [4.4, 2.756, 8.371], [10.474, 3.05, 13.699], [8.275, 7.118, 6.476], [8.854, 7.039, 9.483], [1.279, 8.756, 10.486], [4.267, 8.167, 5.032], [3.259, 9.254, 5.783], [3.869, 7.798, 8.151], [1.657, 8.867, 5.671], [5.261, 3.991, 5.786], [8.526, 3.859, 12.175], [8.4, 5.738, 10.342], [6.559, 8.788, 17.711], [4.216, 2.88, 5.161], [0.554, 7.561, 17.855], [2.962, 9.512, 13.749], [5.327, 2.531, 12.109], [3.373, 3.076, 9.607], [1.594, 2.156, 5.555], [10.28, 0.24, 5.908], [2.362, 7.375, 8.579], [4.724, 7.991, 9.49], [1.729, 0.974, 10.501], [8.092, 7.309, 8.096], [8.322, 1.599, 9.225], [1.866, 9.885, 12.614], [6.615, 2.173, 11.222], [3.715, 9.208, 7.353], [8.948, 3.648, 13.761], [8.604, 8.374, 10.345], [5.203, 6.975, 5.712], [5.029, 4.118, 11.878], [8.313, 3.641, 7.68], [4.373, 8.978, 13.153], [9.011, 8.987, 11.813], [0.012, 2.103, 7.705], [10.444, 6.881, 9.199], [4.516, 6.73, 7.151], [3.172, 1.799, 5.832], [5.078, 5.465, 5.086], [3.427, 1.845, 7.443], [0.158, 5.3, 11.688], [9.896, 3.605, 9.808], [3.462, 0.288, 5.275], [4.916, 3.97, 7.398], [9.874, 7.876, 12.661], [6.495, 10.312, 10.18], [9.313, 2.744, 8.574], [1.432, 3.618, 13.315], [0.502, 9.185, 8.013], [0.613, 2.489, 20.142], [4.405, 4.311, 22.155], [1.928, 2.556, 23.912], [4.737, 6.06, 23.966], [9.987, 2.553, 23.967], [1.928, 6.058, 23.913], [2.384, 2.973, 14.484], [9.799, 6.006, 18.629], [3.294, 9.557, 22.44], [7.177, 9.559, 23.911], [5.882, 7.806, 23.541], [0.631, 4.303, 23.542], [4.405, 0.808, 22.156], [1.877, 7.808, 21.954], [0.63, 7.804, 23.541], [4.255, 5.859, 16.569], [0.576, 6.1, 20.103], [0.633, 0.804, 23.542], [8.545, 9.556, 22.439], [8.808, 5.09, 14.447], [3.054, 6.14, 20.32], [9.657, 0.805, 22.154], [6.481, 1.675, 15.213], [7.127, 7.804, 21.954], [5.475, 0.623, 19.008], [1.928, 9.556, 23.912], [7.906, 9.568, 20.307], [7.179, 6.059, 23.914], [8.613, 4.283, 18.32], [2.981, 9.577, 20.26], [7.247, 4.327, 19.829], [2.902, 7.689, 18.265], [6.296, 5.767, 18.855], [1.653, 7.873, 19.874], [1.919, 4.259, 19.862], [3.294, 6.06, 22.44], [5.88, 0.807, 23.542], [4.736, 9.557, 23.966], [7.175, 2.556, 23.911], [4.366, 6.178, 18.626], [9.931, 9.586, 17.816], [9.988, 6.054, 23.964], [1.877, 4.307, 21.956], [5.713, 2.434, 16.81], [8.544, 2.554, 22.44], [8.545, 6.055, 22.439], [4.734, 2.56, 23.968], [5.97, 6.577, 12.714], [8.788, 7.785, 18.428], [0.496, 9.59, 19.642], [9.655, 4.303, 22.156], [8.444, 2.575, 20.308], [3.294, 2.559, 22.439], [7.127, 0.806, 21.955], [3.094, 2.41, 20.252], [5.88, 4.308, 23.543], [9.807, 2.588, 18.676], [7.125, 4.308, 21.956], [8.786, 9.391, 16.203], [1.877, 0.809, 21.955], [9.656, 7.806, 22.152], [7.159, 7.783, 19.651], [1.724, 6.002, 16.138], [1.056, 9.554, 16.47], [7.201, 0.916, 19.814], [2.279, 8.057, 14.377], [4.406, 7.809, 22.153], [9.987, 9.554, 23.966], [1.8, 0.789, 19.751], [8.384, 6.092, 20.304], [4.458, 2.43, 18.367], [5.962, 2.879, 19.68], [6.379, 10.226, 15.53], [8.143, 2.521, 14.606], [5.166, 7.86, 19.587], [3.086, 0.847, 18.06], [2.018, 7.909, 16.434], [4.435, 9.443, 18.284], [7.598, 8.987, 12.585], [1.741, 5.144, 13.801], [2.986, 4.708, 15.506], [8.591, 0.843, 18.344], [0.615, 4.266, 18.284], [8.062, 6.869, 13.577], [2.013, 1.36, 16.112], [4.896, 7.417, 14.785], [3.114, 3.258, 16.736], [3.086, 0.204, 14.77], [0.521, 1.156, 17.862], [1.421, 6.849, 12.401], [3.814, 8.599, 16.285], [6.974, 7.668, 15.33], [3.704, 4.316, 18.856], [5.668, 8.705, 11.245]]}, "structure_after_r2SCAN": {"cell_angstrom": [10.5, 10.5, 29.0], "elements": "Si Si O O O O Si Si O Si Si Si O O Si O O O O O Si Si Si O Si Si O O Si Si O Si O O O O O Si Si O O O O O O O O O O O Si O Si O O O Si O O O Si O O O O O O O O Si Si O O O O O O O O Hf Hf O Hf Hf O O Hf O O Hf Hf O O O Hf O O O O O O O Hf O O Hf Hf Hf Hf O O Hf Hf O O O Hf Hf O O O O O O Hf O O Hf Hf O O O O Hf O O Hf O O O Hf O Hf O O O O O Ta Y O O Ta O O Y Y Y O O O Y O O O Y", "tags": "0101000101110111110101010110000011101111000110111011010110100001100110101222221122222221122112121212111111122221122122211121221212122111112211111111111111111111111111", "positions_angstrom": [[0.085, 1.847, 6.104], [1.038, 8.079, 9.014], [5.733, 1.923, 8.766], [2.106, 3.33, 11.904], [9.48, 2.924, 5.473], [9.494, 8.159, 6.044], [8.336, 3.964, 6.099], [7.574, 9.282, 16.215], [6.788, 7.422, 5.814], [2.872, 2.323, 10.905], [6.854, 1.387, 9.825], [1.179, 10.263, 11.232], [6.843, 3.628, 5.525], [4.557, 5.506, 14.191], [4.849, 5.717, 12.552], [4.197, 1.773, 11.658], [3.68, 6.583, 11.912], [10.087, 10.412, 11.537], [8.656, 5.58, 5.995], [5.733, 2.396, 13.641], [0.212, 9.227, 6.395], [9.553, 4.69, 11.008], [4.4, 2.756, 8.371], [10.75, 3.232, 13.808], [8.275, 7.118, 6.476], [8.892, 7.098, 9.475], [1.329, 8.826, 10.433], [4.267, 8.167, 5.032], [3.259, 9.254, 5.783], [3.869, 7.798, 8.151], [1.657, 8.867, 5.671], [5.261, 3.991, 5.786], [8.747, 4.026, 12.282], [8.485, 5.837, 10.42], [6.922, 9.043, 17.693], [4.216, 2.88, 5.161], [0.941, 7.926, 17.919], [3.144, 9.678, 13.697], [5.483, 2.699, 12.089], [3.423, 3.139, 9.617], [1.594, 2.156, 5.555], [10.28, 0.24, 5.908], [2.362, 7.375, 8.579], [4.743, 8.016, 9.475], [1.866, 1.065, 10.569], [8.092, 7.309, 8.096], [8.352, 1.58, 9.199], [2.008, 9.82, 12.54], [6.731, 2.362, 11.142], [3.715, 9.208, 7.353], [9.24, 3.863, 13.847], [8.712, 8.478, 10.291], [5.203, 6.975, 5.712], [5.139, 4.283, 11.899], [8.313, 3.641, 7.68], [4.578, 9.162, 13.146], [9.124, 9.093, 11.759], [0.012, 2.103, 7.705], [10.467, 6.892, 9.168], [4.516, 6.73, 7.151], [3.172, 1.799, 5.832], [5.078, 5.465, 5.086], [3.427, 1.845, 7.443], [0.35, 5.411, 11.607], [9.882, 3.638, 9.814], [3.462, 0.288, 5.275], [4.916, 3.97, 7.398], [10.023, 7.985, 12.586], [6.53, 10.404, 10.26], [9.313, 2.744, 8.574], [1.692, 3.806, 13.379], [0.502, 9.185, 8.013], [1.009, 2.864, 20.152], [4.803, 4.699, 22.156], [2.327, 2.944, 23.913], [5.136, 6.449, 23.967], [10.386, 2.942, 23.968], [2.327, 6.446, 23.914], [2.705, 3.246, 14.534], [10.192, 6.383, 18.66], [3.693, 9.946, 22.44], [7.576, 9.947, 23.912], [6.281, 8.195, 23.542], [1.029, 4.691, 23.543], [4.803, 1.197, 22.156], [2.275, 8.196, 21.955], [1.028, 8.192, 23.542], [4.51, 6.22, 16.569], [0.968, 6.478, 20.14], [1.032, 1.192, 23.543], [8.944, 9.945, 22.44], [9.15, 5.317, 14.513], [3.456, 6.524, 20.32], [10.056, 1.193, 22.155], [6.744, 1.928, 15.199], [7.526, 8.192, 21.955], [5.879, 0.983, 18.972], [2.327, 9.944, 23.913], [8.29, 9.951, 20.301], [7.577, 6.447, 23.915], [8.991, 4.66, 18.319], [3.371, 9.955, 20.261], [7.634, 4.707, 19.816], [3.289, 8.061, 18.267], [6.673, 6.149, 18.863], [2.044, 8.258, 19.881], [2.315, 4.638, 19.866], [3.692, 6.448, 22.44], [6.278, 1.195, 23.543], [5.135, 9.945, 23.967], [7.573, 2.944, 23.912], [4.745, 6.558, 18.623], [10.269, 9.951, 17.831], [10.386, 6.443, 23.965], [2.276, 4.695, 21.957], [5.928, 2.757, 16.733], [8.942, 2.942, 22.441], [8.943, 6.443, 22.44], [5.133, 2.948, 23.968], [6.17, 6.714, 12.718], [9.18, 8.165, 18.465], [0.88, 9.969, 19.65], [10.053, 4.691, 22.156], [8.84, 2.96, 20.309], [3.693, 2.947, 22.44], [7.525, 1.194, 21.956], [3.492, 2.775, 20.246], [6.278, 4.696, 23.544], [10.206, 2.972, 18.688], [7.523, 4.696, 21.957], [9.134, 9.673, 16.219], [2.276, 1.197, 21.955], [10.054, 8.194, 22.153], [7.529, 8.157, 19.657], [1.966, 6.32, 16.192], [1.408, 9.886, 16.512], [7.588, 1.298, 19.807], [2.524, 8.263, 14.428], [4.804, 8.197, 22.154], [10.386, 9.942, 23.967], [2.183, 1.148, 19.746], [8.771, 6.46, 20.311], [4.808, 2.785, 18.375], [6.371, 3.245, 19.618], [6.701, 10.492, 15.563], [8.424, 2.763, 14.711], [5.539, 8.246, 19.608], [3.465, 1.177, 18.059], [2.356, 8.226, 16.46], [4.832, 9.801, 18.247], [7.734, 9.07, 12.555], [1.928, 5.361, 13.834], [3.207, 5.014, 15.553], [8.973, 1.216, 18.343], [0.994, 4.654, 18.328], [8.274, 6.981, 13.538], [2.36, 1.627, 16.121], [5.181, 7.684, 14.792], [3.327, 3.61, 16.824], [3.186, 0.473, 14.59], [0.904, 1.525, 17.881], [1.579, 6.999, 12.374], [4.144, 8.965, 16.24], [7.294, 7.929, 15.305], [4.113, 4.695, 18.876], [5.753, 8.727, 11.206]]}, "run_times": ["melt and quench of 2 cells with the learned potential PET-MAD, 64 runs (166 atoms): 3,038 to 5,411 s each on 4 vCPUs (AMD EPYC).", "r²SCAN relaxation, 128 runs (166 atoms): 117 to 782 s each on 16 vCPUs (AMD EPYC, Intel Xeon).", "HSE06 single point, 4 runs (166 atoms): 373 to 841 s each on 16 vCPUs (AMD EPYC, Intel Xeon)."]}